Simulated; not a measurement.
{"what": "The passage of one H₂O molecule from the gas through graphene with a divacancy.", "series": ["Gases through graphene with a divacancy (the gas changes)", "H₂O through openings in graphene (the opening changes)", "H₂O through sheets with a divacancy (the sheet changes)"], "method": "Plane-wave PAW DFT in VASP 6.6.1, with Gaussian smearing of 0.05 eV, and a correction of the energy for the cell's dipole. Structures, and every value that names no other method, are from r²SCAN+rVV10 on a shifted 2×2 k-mesh, at its own lattice constant. Structures, paths and vibrations are on quicker settings (450 eV, coarser grids and softer datasets), and the values under energies are single points at 500 eV. At each minimum and top the next lower total moment was tried too. So was the next higher, if the free guest and the empty sheet have that much, if moments were opposed, or if the gap for turning a spin was under 1.2 eV. Where a low-lying state had two or more unpaired electrons on separate atoms, one start with those opposed was tried as well. The values of HSE06+D3(BJ), rev-vdW-DF2, RPBE+D3(0) are single points at those structures, from r²SCAN+rVV10's lowest spin state and any of another total within 0.4 eV, and not their own minima or saddles. D3 is added by the library dftd3, with no three-body term. Each value under energies includes the change that r²SCAN+rVV10 gave on a shifted 4×4 k-mesh. The periodic cell is neutral, with one guest, and the sheet free-standing, with no substrate or field. Spin is collinear, with no spin–orbit coupling. Energies are static, with no zero-point or thermal terms, except where they say so.", "search": "The learned potential PET-MAD-S 1.6 proposed the structures. It relaxed the gas from 36 random places and turns within the sheet, each at a fixed height and within 2.1 Å of the defect's middle, and from ten above it. From 0 of the lowest of those in which the gas and the sheet stayed whole, it pulled the gas out to both sides, which gave no whole way through. For its well, r²SCAN+rVV10 also relaxed the gas from just over that middle, in two turns. Minima were relaxed in r²SCAN+rVV10 with every atom free and the cell fixed. No way was tried on which the gas comes out in pieces or changes atoms with the sheet, and reactions weren't searched for, so a lower route or minimum may exist.", "lab_check": "This kind missed four of its five marks against measurements, in r²SCAN+rVV10, one of them only for want of two rates. The barriers out of bilayer silica's cage for Ar, Kr and Xe are 1% under, 11% over and 22% over those that we infer from release temperatures on Ru (Zhong et al., Adv. Funct. Mater. 29, 1806583), so their rise from Ar to Xe is 57% too steep. Ten wells on graphene are 19% deeper in all than values scaled from graphite's, and neon's twice as deep. Three wells' heights are within 4%. Of twelve measured limits on rates through perfect sheets, ten are met, and for two we have no rate. We found no measured barrier for a known vacancy, boundary or hole, so those are unchecked.", "known_errors": "The search can miss a lower path or minimum. Eight random cases were searched again, harder and from another seed: seven gave the same within 2 meV, and one a top 16% higher. In cells 1.8 times as large, three cases on graphene and h-BN had tops and wells within 7%. The other functionals are at the main one's lattice constant, so part of their spread is strain. In graphene and h-BN, RPBE gains about 0.8 eV for each Å by which the sheet's bonds lengthen in all, which can be most of a low barrier, and rev-vdW-DF2 a third of that. On the chalcogenides that turns the relaxations' noise into up to 0.01 eV, or all of helium's well. ", "definitions": "Energies count from the free, relaxed gas and the empty sheet, unless they say otherwise. The path runs from above the sheet to below it. A height is that of the gas's centre of mass over the sheet's middle plane, as that lies about the opening. A well is a minimum in which the gas is whole, and none of its atoms lies within 1.2 times their covalent radii's sum of one of the sheet's. A minimum that fails that test counts as bonded, but for a noble gas's. The energy that is simply called the well's is that of the lowest before the path's first hump, or where the faces are alike, of any deeper one after its last, whose mirror image would come first. One within the opening is any between the first and last humps, and can lie outside the sheet. The contacts are the shortest, and the tightest for the atoms' covalent radii, and needn't be whole shells. An element's widening is the mean move, away from the gas and within the sheet's plane, of its atom that is nearest to the gas and any up to 0.3 Å further. A tilt is the angle of the line from its O to the mean of its H from the upward normal.", "empty_sheet": {"cell": "C70", "lattice_constant_A": 2.456, "faces_are_alike": true, "widest_straight_channel_radius_to_the_nuclei_A": 1.77, "buckling_A": 0.0, "cell_moment_muB": 0, "about": "It was relaxed from the lowest form that an earlier search, in our DFT code, had found from starts near the plain cut. One whose atoms have hopped to other sites could be lower.", "largest_move_as_the_opening_relaxed_A": 0.34}, "free_gas": {"bonds_A": ["O–H 0.964", "O–H 0.964"], "moment_muB": 0}, "outcome": "There is no barrier to give, as the learned potential found no way on which the gas came through whole and left the sheet's atoms in their places. DFT didn't test that. The search met a minimum in which the gas has broken, 4.76 eV under the free gas in r²SCAN+rVV10, which includes any change in the sheet's own form. The barrier to that wasn't calculated.", "energies": {"well_over_the_free_gas_eV": {"r²SCAN+rVV10": -0.181, "HSE06+D3(BJ)": -0.14, "rev-vdW-DF2": -0.141, "RPBE+D3(0)": -0.157}, "bonded_minimum_over_the_free_gas_eV": {"r²SCAN+rVV10": -4.76, "HSE06+D3(BJ)": -4.95, "rev-vdW-DF2": -4.19, "RPBE+D3(0)": -3.74}}, "agreement": {"well_over_the_free_gas": "The 4 functionals span 0.041 eV (23% of r²SCAN+rVV10's value), and agree on the sign."}, "well": {"height_A": 2.9, "from_the_axis_A": 0.04, "tilt_degrees": 177, "own_bonds_A": ["O–H 0.966", "O–H 0.966"], "closest_contacts_A": ["H to C 2.55", "H to C 2.60", "H to C 2.82", "H to C 2.84", "H to C 2.93"], "bader_charge_e": -0.01, "largest_move_of_a_sheet_atom_A": 0.01, "cell_moment_muB": 0}, "bonded_minimum": {"height_A": 0.0, "from_the_axis_A": 0.62, "tilt_degrees": 90, "own_bonds_A": ["O–H 2.050", "O–H 2.049"], "closest_contacts_A": ["O to C 1.38", "O to C 1.38", "H to C 1.07", "H to C 1.07"], "bader_charge_e": -1.08, "largest_move_of_a_sheet_atom_A": 0.62, "sheet_bonds_opened": ["C–C from 1.80 to 2.44 Å", "C–C from 1.80 to 2.77 Å"], "cell_moment_muB": 0}, "structures": {"about": "Cartesian positions in Å, from r²SCAN+rVV10, of the guest and then of 24 of the sheet's atoms about its way.", "cell": [[14.737, 0.0, 0.0], [-7.368, 12.762, 0.0], [0.0, 0.0, 14.0]], "empty": ["C -1.94 2.46 0.00", "C -0.87 1.54 0.00", "C -1.89 3.87 0.00", "C 1.89 -3.87 0.00", "C 0.87 -1.54 0.00", "C 1.94 -2.46 0.00", "C 1.77 0.02 0.00", "C 3.10 -0.45 0.00", "C 0.43 2.20 0.00", "C 1.69 1.47 0.00", "C -0.64 4.52 0.00", "C 0.53 3.72 0.00", "C 3.20 -1.85 0.00", "C 4.29 0.30 0.00", "C 2.95 2.32 0.00", "C -4.29 -0.30 0.00", "C -4.24 -1.71 0.00", "C -2.95 -2.32 0.00", "C -3.10 0.45 0.00", "C -1.77 -0.02 0.00", "C -3.20 1.85 0.00", "C -0.53 -3.72 0.00", "C -1.69 -1.47 0.00", "C -0.43 -2.20 0.00"], "well": ["O -0.03 0.03 2.96", "H -0.40 0.68 2.35", "H 0.39 -0.62 2.39", "C -1.94 2.46 0.00", "C -0.87 1.54 0.00", "C -1.89 3.87 0.00", "C 1.89 -3.87 0.01", "C 0.87 -1.54 0.00", "C 1.94 -2.46 0.01", "C 1.77 0.02 0.00", "C 3.10 -0.45 0.00", "C 0.43 2.20 -0.01", "C 1.69 1.48 -0.01", "C -0.64 4.52 0.00", "C 0.53 3.72 0.00", "C 3.20 -1.85 0.01", "C 4.29 0.30 0.00", "C 2.96 2.32 0.00", "C -4.29 -0.30 -0.01", "C -4.24 -1.71 -0.01", "C -2.96 -2.32 -0.01", "C -3.10 0.45 -0.01", "C -1.77 -0.02 -0.01", "C -3.20 1.85 0.00", "C -0.53 -3.72 0.00", "C -1.69 -1.48 -0.01", "C -0.43 -2.20 0.00"], "bonded_minimum": ["O -0.71 0.41 0.00", "H 1.08 -0.14 -0.82", "H 0.66 -0.87 0.82", "C -1.87 2.49 -0.07", "C -0.66 1.79 -0.11", "C -1.85 3.91 -0.10", "C 1.85 -3.92 0.05", "C 0.64 -1.88 0.46", "C 1.85 -2.51 0.17", "C 1.95 0.38 -0.47", "C 3.10 -0.35 -0.17", "C 0.59 2.44 -0.22", "C 1.86 1.75 -0.28", "C -0.62 4.60 -0.11", "C 0.60 3.87 -0.16", "C 3.08 -1.78 0.00", "C 4.32 0.36 -0.05", "C 3.07 2.48 -0.10", "C -4.31 -0.35 0.09", "C -4.29 -1.77 0.11", "C -3.06 -2.45 0.16", "C -3.09 0.37 0.07", "C -1.88 -0.32 0.11", "C -3.10 1.79 0.00", "C -0.61 -3.90 0.10", "C -1.82 -1.73 0.22", "C -0.59 -2.49 0.28"]}, "run_times": ["r²SCAN+rVV10 relaxations of the perfect sheet's unit in VASP, at eight lattice constants (2 atoms): 292 s on 8 vCPUs (AMD EPYC).", "r²SCAN+rVV10 relaxation in VASP, with any trials of other spin states, 6 runs (70 to 73 atoms): 962 to 7,534 s each on 16 vCPUs (AMD EPYC, Intel Xeon).", "r²SCAN+rVV10 relaxation in VASP, with any trials of other spin states (3 atoms): 185 s on 8 vCPUs (AMD EPYC).", "a search for resting places and paths, by the learned potential PET-MAD-S 1.6 (73 atoms): 291 s on 8 vCPUs (Intel Xeon).", "single points in VASP, with any trials of other spin states, by r²SCAN+rVV10, rev-vdW-DF2, RPBE+D3(0), 3 runs (70 to 73 atoms): 2,053 to 4,350 s each on 16 vCPUs (AMD EPYC).", "single points in VASP, with any trials of other spin states, by r²SCAN+rVV10, HSE06+D3(BJ), 3 runs (70 to 73 atoms): 1,492 to 2,559 s each on 32 vCPUs (AMD EPYC).", "the guest's vibrations by finite differences, in r²SCAN+rVV10, in VASP (3 atoms): 719 s on 8 vCPUs (AMD EPYC).", "single points in VASP, with any trials of other spin states, by r²SCAN+rVV10, rev-vdW-DF2, RPBE+D3(0) (3 atoms): 199 s on 8 vCPUs (AMD EPYC).", "single points in VASP, with any trials of other spin states, by r²SCAN+rVV10, HSE06+D3(BJ) (3 atoms): 181 s on 8 vCPUs (AMD EPYC).", "single points in VASP, with any trials of other spin states, by r²SCAN+rVV10 (3 atoms): 125 s on 8 vCPUs (AMD EPYC)."]}